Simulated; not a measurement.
{"formula": "Cu2RuGa", "space_group": "P4/mmm", "property": "Bader charges", "method": {"name": "r²SCAN, with Bader's analysis of the density", "program": "our DFT code", "known_error": "In our tests on over 100 crystals, our DFT code's and VASP's mean charges of an element differed by 0.01 e in the median, and by about 0.3 e at most, in perchlorates, where our DFT code's match a calculation with all the electrons."}, "notes": ["A Bader charge is not an oxidation state: in a salt it's usually smaller, and in an alloy it also counts how the atoms share the space.", "Our own script averages the atoms' charges, and gives any maximum of the density on a bond between two like atoms of a non-metal or metalloid to those atoms.", "Electrons between the atoms, as in an electride, count as an atom's unless the density has a maximum there.", "The remaining notes are on the crystal's structure and ground state.", "r²SCAN can give a metal moments that are too large, or that the real one lacks, and can choose the wrong order."], "caution": "The crystal's structure or ground state is in some doubt; see the notes after the results.", "values": {"mean_charges_e": {"Cu": -0.01, "Ru": -0.37, "Ga": 0.38}, "mean_basin_volumes_Å3": {"Cu": 11.5, "Ru": 16.0, "Ga": 11.9}}, "structure": {"cell": {"a": 3.595, "c": 3.942}, "sites": [["Cu", "2e", 0, 0.5, 0.5], ["Ru", "1a", 0, 0, 0], ["Ga", "1c", 0.5, 0.5, 0]], "relaxed_in": "r²SCAN", "starting_structure": "a calculated one from the Alexandria database"}, "ground_state": {"method": "r²SCAN", "program": "our DFT code", "energy_above_hull_meV_per_atom": 61, "magnetic_order": "ferromagnetic"}, "notes_on_the_results": {"notes": ["The remaining notes are on the crystal's structure and ground state.", "The ground state leaves out spin–orbit coupling, which is strong on Ru, and can change or remove the moments, and with them the order and any gap."]}, "run_times": {"this_property": ["Our DFT code, r²SCAN single point with Bader charges (4 atoms, 4,056 k-points, spin-polarised): 88 s on 4 vCPUs (AMD EPYC)."]}}